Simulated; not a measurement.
{"formula": "Cr3Si", "space_group": "R-3c", "property": "relaxed structure and ground state", "method": {"name": "PBE0", "program": "dft", "in_general": "The crystal is relaxed with density functional theory in a plane-wave PAW code, using PBE0, a hybrid functional with a quarter of exact exchange, with spin. DFT starts from a learned potential's guess (PET-MAD or PET-OMat) where that lies near the starting structure, and from the starting structure too where the guess goes far. A few collinear magnetic orders are tried wherever a moment survives, and the relaxation keeps the starting symmetry unless such an order lowers it. All this is at 0 K, for perfectly ordered crystals, without zero-point energy, spin–orbit coupling, a Hubbard U or long-range dispersion forces. Here r²SCAN relaxes each crystal first and searches its magnetic orders. PBE0 then relaxes it again on a coarser k-mesh, and its energy is corrected to the usual mesh by the change that r²SCAN shows between the two. In HSE06, where we tested it, that leaves an error of about 2 meV per atom in an insulator, and up to 20 in a metal. Where both functionals give a crystal no moments and a gap of over 0.15 eV, and r²SCAN shows that the coarser mesh displaces its structure, that is corrected in the same way."}, "caution": "Some of these results are doubtful; see the notes after them.", "structure": {"cell": {"a": 6.923, "c": 8.4}, "sites": [["Cr", "18e", 0.2746, 0, 0.25], ["Si", "6b", 0, 0, 0]], "relaxed_in": "PBE0", "starting_structure": "a measured one from the Crystallography Open Database", "before_relaxation": {"space_group": "Pm-3n", "cell": {"a": 4.555}, "sites": [["Cr", "6c", 0.25, 0, 0.5], ["Si", "2a", 0, 0, 0]]}}, "values": {"volume_Å3_per_atom": 14.53, "density_g_per_cm3": 5.26, "formation_energy_eV_per_atom": -0.049, "band_gap_eV": 0.63, "least_direct_gap_eV": 1.02, "magnetic_order": "antiferromagnetic", "net_spin_moment_μB_per_formula_unit": 0.0, "largest_atomic_spin_moment_μB": 3.26}, "measured": ["Measured at an unlisted temperature, in space group Pm-3n: a = 4.555 Å (Arkiv foer Kemi, Mineralogi och Geologi, A 11, 1, 1933; COD 1010032). Cells that old were often given in kX units, and so may be 0.2% too short. The relaxed volume is 23.0% larger. The relaxed crystal is less symmetric than the measured one: its cell's shape differs by strains of up to 0.6%, and its atoms are displaced by up to 0.16 Å."], "notes_on_the_results": {"notes": ["Relaxed Cr₃Si: space group R-3c, 8 atoms in the primitive cell, 14.53 Å³ per atom, 5.26 g/cm³", "The crystal began in space group Pm-3n with 8 atoms in the primitive cell, and lost some of that symmetry.", "Neighbours: Cr has 8 Cr (2 at 2.46, 2 at 2.89 and 4 at 2.90 Å) and 4 Si (2 at 2.63 and 2 at 2.83 Å). Si has 12 Cr (6 at 2.63 and 6 at 2.83 Å) [distorted icosahedron].", "Formation energy: −0.049 eV per atom, from antiferromagnetic bcc Cr (space group Im-3m) and Si (space group Fd-3m).", "Magnetism: antiferromagnetic, with no net moment. Spins are opposed in all of the Cr–Cr pairs at 2.46 Å and in 2/3 at 2.89 Å. The spins form alternating (001) layers, 1.4 Å apart. The moments within atomic spheres, whose radii are about 0.4 of each atom's shortest bond and so grow with it, are Cr ±3.26 μB. This order is the lowest that a search in r²SCAN found from 17 collinear starts. PBE0 didn't give both parallel and opposed spins in states that can be compared, so no energy between orders is given. In r²SCAN itself, the best order with opposed spins lies 8.0 meV per Cr below parallel spins.", "PBE0 began from r²SCAN's result, and ran on a coarser k-mesh. r²SCAN makes this crystal a metal, unlike PBE0, so it can't correct the energy for that mesh, which may leave it off by a few meV per atom.", "r²SCAN had relaxed the crystal to 11.46 Å³ per atom.", "Band gap (PBE0): 0.63 eV, indirect, from a point near k = (0, 0, 0.38) to a point near k = (0.1, 0.72, 0.5). The least direct gap is 1.02 eV, at a point near k = (0, 0.01, 0.4). Here k is in the reciprocal axes of the conventional cell. On this structure r²SCAN has no gap."]}, "run_times": {"this_calculation": ["r²SCAN single point, 19 runs: from 2 s (8 atoms, 500 k-points, light settings) to 3.4 min (16 atoms, 250 k-points, spin-polarised, light settings) on 4 vCPUs, summing to 15 min.", "r²SCAN single point, 5 runs (16 atoms, spin-polarised, light settings): from 26 s to 97 s (both of those: 6×6×6 k-mesh) on 16 vCPUs, summing to 4.5 min.", "r²SCAN relaxation (8 atoms, 500 k-points, 4 steps): 7 s on 4 vCPUs (AMD EPYC).", "r²SCAN relaxation, 3 runs (8 atoms, 500 k-points, spin-polarised): from 94 s (10 steps) to 98 s (8 steps) on 16 vCPUs, summing to 4.8 min.", "PBE0 single point, 7 runs (8 atoms, 128 k-points): from 28 s to 7.0 min (spin-polarised) on 16 vCPUs, summing to 17 min.", "PBE0 relaxation, 2 runs (8 atoms, spin-polarised): 2.3 min (108 k-points, 2 steps) and 10 min (128 k-points, 11 steps) on 16 vCPUs (AMD EPYC).", "r²SCAN single point with band energies, 3 runs (8 atoms, 686 k-points, spin-polarised): from 17 s (bands at 36 k-points) to 71 s (bands at 664 k-points) on 16 vCPUs, summing to 1.9 min.", "PBE0 single point with band energies (8 atoms, 128 k-points, bands at 6 k-points, spin-polarised): 4.6 min on 16 vCPUs (Intel Xeon).", "Together these used 13 vCPU-hours."]}}